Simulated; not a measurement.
{"film": "amorphous In–Ga oxide (In:Ga = 1:2)", "defect": "one added H", "method": "Plane-wave PAW DFT in VASP 6.6.1, with the potentials In_d, Ga_d_GW, Zn, O and H, at 450 eV, in a periodic amorphous cell of about 72 metal atoms, made self-consistent at the one k-point (¼, ¼, ¼). Each run begins with a rough one in PBEsol, which in a charged cell gives a BRMIX warning, as it starts from neutral atoms. Every run is a single point at a structure that r²SCAN relaxed in our DFT code, in a cell that a learned potential had quenched. A defect's structure is a minimum from a search about one site. It needn't be the lowest there, nor its charge the stable one. The cell has one defect for about 100 O, and a uniform background cancels any charge. Its O are matched to the perfect film's by the least movement, which also names any vacant site, and a distance from the defect is from the nearest of that site and its H. r²SCAN and LAK are meta-GGAs, and HSE06 is a screened hybrid. A shift is a core electron's binding energy, as XPS sees it, less its element's mean in the perfect cell. An initial-state shift has no hole, and is that of the depth of r²SCAN's 1s level, for the metals too. A shift with the hole comes from the cost in total energy of taking an electron from one atom's O 1s, In 3d, Ga 2p or Zn 2p shell and out of the cell, while the valence electrons relax, without spin, and the atoms and the other core electrons are held. That cost less the 1s level's depth is set against its mean over eight O, or two atoms of that metal, drawn at random from the perfect cell, and the difference is added to the initial-state shift. A defect's cell is aligned with the perfect one on the levels of the half of the atoms that lie furthest from the defect. The atoms described are any hydroxyl's O, the nearest metal to any H on metal and, where electrons are trapped, the nearby metal or pair of metals whose spheres gain most s electrons in r²SCAN. Beside an H, those must also match the metals that hold the electrons in our DFT code. If that leaves no O or no metal, the most changed one is added, which is that within 4 Å whose 1s level the defect moves most, up or down. In, Ga and Zn count as bonded to O within 2.65, 2.35 and 2.5 Å, and to H within 2.45, 2.2 and 2.25, and H to O within 1.3.", "film's_making": "The film is modelled by 8 cubic, periodic and stoichiometric cells of 180 atoms, with no surface and no hydrogen of their own. A learned potential cooled each from a melt, at 10 K/ps from 1,900 to 700 K, at no pressure. r²SCAN relaxed the cells to zero pressure, though a cube keeps a shear stress of about 1 GPa, and aged them: it put a vacancy (neutral, and +2) or a proton at each O, or a hydride beside each metal atom, relaxed, undid that and relaxed again, and kept any form that was over 0.04 eV lower with no O–O or metal–metal bond. A wider search can still find lower ones. A sputtered or ALD film isn't made so, and its structure may differ.", "known_errors": "An initial-state shift can have the wrong sign beside a defect: in our first 450 or so defects, r²SCAN's hole added 0.4 to 1.0 eV at a hydroxyl, and took 0.3 to 1.0 eV from a metal with trapped electrons, 0.2 ± 0.1 from a hydride's metal and 0.1 ± 0.2 from an O beside a vacancy. Beside a charged defect that was alone, with no free carriers, the shifts would be roughly 0.2 eV higher for each positive charge and lower for each negative one, which can be 100% of them, and that isn't added. The few drawn atoms leave the zero of the shifts with a hole unsure by about 0.04 eV, or 8% of a shift of 0.5 eV. In five defects' cells, a cutoff of 600 eV or four k-points moved r²SCAN's shifts by at most 0.01 eV, or 2% of their mean size. Between gases, such shifts were within about 5% of those of PySCF with all electrons, though each metal had only two or three gases. No larger cell was tried, and no second code has repeated a film.", "lab_check": "Against hydroxyls' measured O 1s shifts in eight crystalline hydroxides and oxyhydroxides, r²SCAN's were 14% (0.16 eV) off on average, mostly too small, which passes our bar of 25%. LAK's and HSE06's were 12% off. In amorphous InGaZnO₄, ZnGa₂O₄ and ZnAl₂O₄, seven separations of O 1s from a metal's line, less the same in that metal's own oxide, were 92% (0.23 eV) off in r²SCAN, which misses that bar, though the sources themselves scatter by 0.1 to 0.3 eV. The shifts of metal–metal bonds in GaSe and InSe had the right sign and were 33% too small, but are too few for a test. No shift at a vacancy or a hydride was checked.", "series": "XPS shifts: added H atoms in amorphous In–Ga oxide (In:Ga = 1:2)", "cell": {"name": "cell 7, site 89", "atoms_with_no_defect": "In24 Ga48 O108", "side_Å": 13.11, "film's_density_g/cm³": 5.82}, "charge": "−1", "hydrogen_is": "H on metal", "atoms_within_4_Å_of_the_defect_or_described_below,_by_their_numbers_in_this_cell,_xyz_in_Å": "H 180: 0.00 0.00 0.00; Ga 69: -0.22 -1.07 -1.05; O 101: -0.13 0.26 2.36; O 73: -2.09 1.14 -0.96; Ga 70: -0.62 1.97 1.85; O 112: 0.21 -2.75 -0.49; O 158: 0.91 -0.82 -2.57; O 120: -0.16 2.87 0.34; O 167: 2.89 0.43 -0.63; Ga 34: 1.16 -1.12 2.58; O 96: -1.74 -1.48 -2.09; Ga 44: -3.15 0.73 0.50; O 129: 2.52 -1.61 1.40; In 6: -0.84 2.80 -1.66; Ga 63: 2.41 2.18 -0.90; O 147: 1.18 2.32 -2.26; O 76: -3.09 -1.00 1.19; O 121: -0.18 -2.40 2.51; In 9: -1.77 -1.11 2.84; O 89: -2.46 1.75 1.88; Ga 60: 3.54 -0.14 0.95; In 21: 2.96 -0.93 -2.21; In 13: -2.83 0.24 -2.68; O 171: 2.38 3.10 0.77", "about_this_form": ["This form came from a search for H on metal, which usually isn't the lowest at this charge: in r²SCAN a hydroxyl beside a metal–metal bond is often lower."], "atoms": [{"line": "O 1s of atom 73", "is": "the most changed O within 4 Å", "neighbours_(and_how_many_O_each_metal_has)": "Ga at 1.85 Å (4 O), In at 2.08 Å (5 O), In at 2.19 Å (6 O)", "from_the_defect_Å": 2.56, "in_the_perfect_film": "Ga at 1.90 Å (4 O), Ga at 2.03 Å (5 O), In at 2.18 Å (6 O)", "moved_from_there_Å": 0.74, "initial-state_shift_in_r²SCAN_eV": -0.34, "of_which_the_change_from_the_perfect_film_eV": -0.56, "shift_with_the_hole_eV": {"r²SCAN": -0.55, "LAK": -0.56, "HSE06": -0.55}}, {"line": "Ga 2p of atom 69", "is": "the nearest metal to an H on metal", "neighbours": "O at 1.83, 1.88 and 1.91 Å; H at 1.52 Å; nearest metal Ga at 3.09 Å", "from_the_defect_Å": 1.52, "in_the_perfect_film": "O at 1.82, 1.87, 1.90 and 1.91 Å; nearest metal In at 3.03 Å", "moved_from_there_Å": 0.5, "initial-state_shift_in_r²SCAN_eV": -0.31, "of_which_the_change_from_the_perfect_film_eV": -0.47, "shift_with_the_hole_eV": {"r²SCAN": -0.4, "LAK": -0.39, "HSE06": -0.43}}], "other_atoms_within_4_Å": {"columns": "the atom (and its neighbours), its distance from the defect in Å, its initial-state shift in r²SCAN, and the change in that from the perfect film, in eV", "rows": ["O 101 (InGa2) 2.38 -0.16 -0.17", "Ga 70 (4 O) 2.77 -0.06 0.14", "O 112 (In2Ga) 2.80 -0.56 -0.35", "O 158 (InGa2) 2.85 0.08 -0.09", "O 120 (InGa2) 2.90 -0.24 -0.20", "O 167 (InGa2) 2.99 0.55 0.00", "Ga 34 (4 O) 3.04 -0.20 0.01", "O 96 (InGa2) 3.09 0.12 0.24", "Ga 44 (4 O, was 5 O) 3.27 0.02 -0.07", "O 129 (Ga3) 3.30 0.21 0.02", "In 6 (6 O, was 5 O) 3.36 0.17 -0.23", "Ga 63 (4 O) 3.37 0.31 0.01", "O 147 (In2Ga) 3.45 0.17 0.10", "O 76 (InGa2) 3.46 0.20 0.03", "O 121 (In2Ga) 3.47 -0.30 -0.15", "In 9 (5 O) 3.53 -0.23 -0.17", "O 89 (Ga3) 3.56 0.10 0.26", "Ga 60 (4 O) 3.67 -0.11 0.01", "In 21 (5 O) 3.80 0.03 -0.10", "In 13 (5 O, was 6 O) 3.90 0.08 -0.29", "O 171 (In2Ga2) 3.98 0.29 -0.09"]}, "initial-state_shifts_in_r²SCAN_of_the_cell's_108_O": {"mean_change_from_the_perfect_film_of_the_13_within_4_Å_eV": -0.07, "greatest_eV": {"here": 1.09, "at_the_same_sites_in_the_perfect_film": 1.1}, "number_over_+0.8_eV": {"here": 1, "at_the_same_sites_in_the_perfect_film": 2}}, "rough_addition_to_the_shifts_beside_the_defect_if_it_were_alone,_with_no_background_or_free_carriers,_as_a_point_charge_in_the_film's_calculated_static_permittivity_eV": -0.2, "mean_seconds_for_one_hole_on_16_vCPUs,_with_the_last_two_starting_from_r²SCAN's_orbitals": {"the start in PBEsol": 252, "r²SCAN": 396, "LAK": 496, "HSE06": 2706}, "run_times": ["r²SCAN ground state, with core levels and field gradients, in VASP, 2 runs (180 to 181 atoms): 566 to 626 s each on 16 vCPUs (Intel Xeon).", "single points with a core hole in r²SCAN, then LAK, then HSE06, in VASP, 2 runs (181 atoms): 3,452 to 4,248 s each on 16 vCPUs (AMD EPYC, Intel Xeon).", "LAK ground state, with core levels and field gradients, in VASP (181 atoms): 1,042 s on 16 vCPUs (AMD EPYC).", "HSE06 ground state, with core levels and field gradients, in VASP (181 atoms): 3,282 s on 16 vCPUs (Intel Xeon)."]}